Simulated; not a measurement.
{"fragment": "CH3CCH2", "formula": "C3H5", "face": "ε-TaN(10-11)", "about": "Part of a network of reactions for the thermal atomic layer deposition of TaN on itself. The slab was cut from the crystal at rev-vdW-DF2's lattice (a = 5.210, c = 2.913 Å), and is 9.2 Å thick, with its lowest 58% of atoms held and N outermost. In rev-vdW-DF2 it had the lowest surface energy of 12 endings with the film's own formula, of 4 low-index faces that aren't polar, each in its smallest cell. In rev-vdW-DF2's tests of this slab with Cl, CO and an adatom, a finer k-mesh than the energies' moved an energy of adsorption by up to 0.02 eV (0.7%), a wider cell (where the site was the same) by 0.006 eV (0.3%), and more held layers by 0.03 eV (1.1%), where the percentages are of those energies' mean size. Vibrations are taken on a rigid slab, so by the reduced mass the stretch of a bond to one of its N, other than H's, can be a quarter or more too low. The film is taken to be this form of the crystal, though it may grow in another, or be amorphous.", "method": "Plane-wave PAW DFT. rev-vdW-DF2 made the structures and vibrations, from starts that learned potentials proposed, and r²SCAN+rVV10, optB88-vdW and RPBE are single points on those structures. optB88-vdW is close kin to rev-vdW-DF2, so their agreement shows little, and RPBE has no dispersion, so it binds large fragments too weakly. A star marks what is adsorbed. Each fragment is alone in its cell on a clean face, where a film that grows is crowded and rough. Energies are electronic, with no zero-point energy unless they say so. The slab is Ta48N48, with its lowest 56 atoms held, in a cell of 1.12 nm² by 25 Å, with a dipole correction. Its k-mesh is 2×2 shifted for structures and 3×3 shifted for energies, which are extrapolated from a Gaussian smearing of 0.2 eV. Each energy had a search for lower electronic states. rev-vdW-DF2's also tested for a magnet, and the other methods have spin only where it found one. Free molecules and solids were relaxed in rev-vdW-DF2 too, in cells and meshes of their own, and each method has one cutoff for them and the slab. Atoms count as bonded within 1.22 times the sum of their covalent radii plus 0.1 Å, and hollows of different stacking aren't told apart. Wavenumbers are with the slab held still, so by the reduced mass the stretch of a bond to one of its atoms is too low, by up to about half where that atom is much the lighter.", "search": "The learned potential PET-MAD relaxed 112 starts, which were made by docking it at random sites. It then tried 64 changes to the lowest. Another learned potential relaxed 144 more starts. DFT relaxed 5 of the proposed structures.", "known_errors": ["Against 9 binding energies of H, O and small molecules on Ru, Rh and Ir, derived from measurements, the mean absolute error was 0.33 eV (29% of the mean size) in rev-vdW-DF2, 0.49 (43%) in r²SCAN+rVV10, 0.33 (29%) in optB88-vdW and 0.29 (25%) in RPBE. In rev-vdW-DF2, all of them were too strong. RPBE's error is mostly that of NH₃ and two alkanes, which it binds too weakly or not at all. In rev-vdW-DF2, 7 differences between them of over 0.2 eV (0.61 on average) were 25% off, and 100% had the right sign. So rev-vdW-DF2 missed our pass mark (0.2 eV and 25%, with differences under 50% off and 85% right in sign). Trends between faces are barely tested. No measured case had a halogen, a precursor or a large ligand, or was on Mo or a compound.", "A random 75 early fragments were searched again, about three times as hard and from another seed. In rev-vdW-DF2 that found a state over 0.1 eV lower (3% of a mean formation energy) in 6 of them, by at most 0.8 eV. The larger ones among them had had about 50 to 65 starts on PET-MAD, where later ones have 112."], "first_starts_that_became_something_else_on_PET-MAD": {"CH3CCH* + H*": 5}, "formation_energy_eV": {"reaction": "3 CH4(g) → CH3CCH2* + 3.5 H2(g)", "rev-vdW-DF2": 1.15, "r²SCAN+rVV10": 1.2, "optB88-vdW": 1.16, "RPBE": 2.5, "range": "1.35 eV, 90% of their mean size (0.05 eV without RPBE)", "signs": "agree"}, "in_rev-vdW-DF2": {"bonded": "C to 2 Ta; H to 1 Ta (×2); C to 3 Ta; C to 1 Ta", "bonds_to_the_slab_Å": {"C1–Ta(s)": [2.33, 2.36], "H3–Ta(s)": [2.12], "C4–Ta(s)": [2.2, 2.54, 2.55], "C5–Ta(s)": [2.58], "H6–Ta(s)": [2.09]}, "own_bonds_Å": {"C1–H2": 1.11, "C1–H3": 1.15, "C1–C4": 1.49, "C4–C5": 1.52, "C5–H6": 1.16, "C5–H7": 1.1, "C5–H8": 1.1}, "bader_charge_e": -1.18, "bader_charges_e": {"C1": -0.46, "H2": 0.04, "H3": -0.06, "C4": -0.63, "C5": -0.05, "H6": -0.1, "H7": 0.05, "H8": 0.04}, "work_function_eV": {"clean": 4.28, "with_it": 3.9}, "d_band_centre_of_the_bonded_atoms_when_clean_eV": 0.9, "largest_move_of_a_slab_atom_Å": 0.12, "wavenumbers_cm-1": "172 196 232 254 311 411 465 559 664 869 904 991 1015 1084 1129 1323 1372 1403 1542 2399 2422 2919 2927 2998", "poses_and_their_eV_above_it_on_the_structures_mesh": [["C to 2 Ta; H to 1 Ta (×2); C to 3 Ta; C to 1 Ta", 0.0], ["C to 2 Ta (×2); H to 1 Ta", 0.27], ["C to 2 Ta (×2); C to 1 Ta; H to 1 Ta", 0.35], ["C to 1 Ta; H to 1 Ta; C to 2 Ta", 0.57]], "structure_Å": "C1 0.00 0.00 0.85; H2 0.84 -0.20 1.54; H3 -0.51 0.90 1.35; C4 -0.93 -1.14 0.60; C5 -0.96 -2.19 1.71; H6 -1.12 -3.30 1.44; H7 -1.86 -2.06 2.33; H8 -0.06 -2.17 2.34; Ta(s) 0.87 -0.82 -1.18; Ta(s) -0.39 1.82 -0.55; Ta(s) -2.59 -0.86 -0.82; Ta(s) -0.39 -3.35 -0.52"}, "run_times": ["a search for a fragment's poses with the learned potential PET-MAD (104 atoms): 423 s on 16 vCPUs (AMD EPYC).", "relaxations with a learned potential, and not DFT (104 atoms): 19 s on one shared H100.", "rev-vdW-DF2 relaxation of a slab, 6 runs (96 to 104 atoms): 72 to 460 s each on 16 vCPUs (AMD EPYC, Intel Xeon).", "rev-vdW-DF2 single point on a slab, with a search for lower electronic states, 3 runs (96 to 104 atoms): 51 to 1,028 s each on 16 vCPUs (Intel Xeon).", "r²SCAN+rVV10 single point on a slab, with a search for lower electronic states, 2 runs (96 to 104 atoms): 295 to 514 s each on 16 vCPUs (AMD EPYC, Intel Xeon).", "optB88-vdW single point on a slab, with a search for lower electronic states, 2 runs (96 to 104 atoms): 78 to 105 s each on 16 vCPUs (AMD EPYC).", "RPBE single point on a slab, with a search for lower electronic states, 2 runs (96 to 104 atoms): 153 to 241 s each on 16 vCPUs (Intel Xeon).", "rev-vdW-DF2 force constants of an adsorbate by finite differences in the DFT code, 2 runs (104 atoms): 534 to 951 s each on 16 vCPUs (AMD EPYC)."]}